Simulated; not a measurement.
{"formula": "SrHf4S8", "space_group": "C2/m", "property": "Bader charges", "method": {"name": "r²SCAN+rVV10, with Bader's analysis of the density", "program": "our DFT code", "known_error": "In our tests on over 100 crystals, our DFT code's and VASP's mean charges of an element differed by 0.01 e in the median, and by about 0.3 e at most, in perchlorates, where our DFT code's match a calculation with all the electrons."}, "notes": ["Sites are numbered by element in the order of the structure's list, and are given only where an element's atoms differ by 0.05 e or more.", "A Bader charge is not an oxidation state: in a salt it's usually smaller, and in an alloy it also counts how the atoms share the space.", "Our own script averages the atoms' charges, and gives any maximum of the density on a bond between two like atoms of a non-metal or metalloid to those atoms.", "Electrons between the atoms, as in an electride, count as an atom's unless the density has a maximum there.", "The values leave out spin–orbit coupling."], "values": {"mean_charges_e": {"Sr": 1.58, "Hf": 2.11, "S": -1.25}, "charges_of_unlike_sites_e": {"S1": -1.27, "S2": -1.2, "S3": -1.27}, "mean_basin_volumes_Å3": {"Sr": 20.4, "Hf": 12.4, "S": 30.4}}, "structure": {"cell": {"a": 12.45, "b": 7.191, "c": 9.471, "beta": 130.22}, "sites": [["Sr", "2a", 0, 0, 0], ["Hf", "4h", 0, 0.2557, 0.5], ["Hf", "4i", 0.258, 0, 0.5123], ["S", "4i", 0.0138, 0, 0.6992], ["S", "4i", 0.4783, 0, 0.2893], ["S", "8j", 0.2317, 0.2469, 0.2925]], "relaxed_in": "r²SCAN+rVV10", "starting_structure": "a calculated one from the Alexandria database"}, "ground_state": {"method": "r²SCAN+rVV10", "program": "our DFT code", "energy_above_hull_meV_per_atom": 24, "magnetic_order": "none"}, "notes_on_the_results": {"notes": ["The basins leave out 3% of the cell, where the density is under 0.001 electrons per bohr³.", "The remaining notes are on the crystal's structure and ground state.", "Another structure of this formula, one built by analogy with a form of BaHf₄S₈, in space group R-3m, lies 15 meV per atom below the crystal."]}, "run_times": {"this_property": ["Our DFT code, r²SCAN+rVV10 single point with Bader charges (13 atoms, 294 k-points): 25 s on 16 vCPUs (AMD EPYC)."]}}